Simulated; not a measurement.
{"formula": "C3H6CdO6", "space_group": "C2/c", "property": "refractive index and optical absorption", "method": {"name": "r²SCAN+rVV10 by independent particles, moved to HSE06's gap, without excitons, local fields, phonons or spin–orbit coupling", "program": "dft", "known_error": "In our tests on 54 crystals with direct gaps over 1.2 eV, it missed the refractive index measured below the gap by 3% on average, while Abbe numbers were about a quarter too high, and absorption near the edge was often only half the measured."}, "notes": ["Local fields would lower the index and the absorption most for light polarised perpendicular to its layers. In our tests on four layered semiconductors, that index less the one within the layers was 0.2 to 0.6 too high, so a large birefringence may be half the real one, and a small one many times too small or of the wrong sign.", "The onsets share the error of HSE06's gap. In our tests on 19 crystals other than halides to which it gave over 6 eV, HSE06 missed the measured gap, mostly an edge of absorption, by 0.65 eV on average, and was usually too narrow.", "The remaining notes are on the crystal's structure and ground state.", "The gap in r²SCAN+rVV10 is typically 20 to 30% too narrow, by our tests."], "structure": {"cell": {"a": 14.846, "b": 7.12, "c": 12.849, "beta": 114.71}, "sites": [["Cd", "4c", 0.25, 0.25, 0], ["Cd", "4e", 0, 0.1112, 0.25], ["H", "8f", 0.0468, 0.1983, 0.9667], ["H", "8f", 0.1031, 0.2537, 0.0973], ["H", "8f", 0.1149, 0.0929, 0.4926], ["H", "8f", 0.1374, 0.4033, 0.6288], ["H", "8f", 0.1354, 0.2844, 0.4435], ["H", "8f", 0.2499, 0.3505, 0.7497], ["C", "8f", 0.1248, 0.1908, 0.7399], ["C", "8f", 0.1529, 0.4672, 0.2863], ["C", "8f", 0.17, 0.3699, 0.7196], ["O", "8f", 0.0445, 0.1335, 0.6627], ["O", "8f", 0.0836, 0.2, 0.4444], ["O", "8f", 0.1067, 0.3274, 0.2285], ["O", "8f", 0.1119, 0.1966, 0.0325], ["O", "8f", 0.1673, 0.1025, 0.8332], ["O", "8f", 0.1852, 0.4781, 0.394]], "relaxed_in": "r²SCAN+rVV10", "starting_structure": "a measured one from the Crystallography Open Database"}, "values": {"refractive_index_at_long_wavelengths": 1.6, "electronic_permittivity": 2.55, "refractive_index_at_589_nm": 1.61, "refractive_index_at_589_nm_by_polarisation": {"at 15° from a": 1.53, "along b": 1.62, "at 40° from c": 1.68}, "birefringence_at_long_wavelengths": 0.146, "birefringence_at_589_nm": 0.155, "abbe_number": 56, "onset_of_direct_absorption_at_1_per_μm_eV": 6.22, "onset_above_band_gap_eV": 0.19, "onset_of_direct_absorption_at_10_per_μm_eV": 6.81, "direct_absorption_at_589_nm_per_μm": 0, "efficiency_of_an_ideal_solar_cell_0.5_μm_thick_by_direct_absorption_percent": 0.0}, "ground_state": {"method": "r²SCAN+rVV10", "program": "dft", "energy_above_hull_meV_per_atom": 75, "magnetic_order": "none"}, "notes_on_the_results": {"notes": ["Every transition is moved up by 1.28 eV, which makes the least direct gap 6.03 eV, as in HSE06. That is also its band gap.", "The transition across r²SCAN+rVV10's least direct gap, at Γ, is forbidden or nearly so: its Kane energy 2|p|²/m is under 0.01 eV. The first transition at that point whose mean Kane energy is 1 eV or more lies 0.84 eV higher.", "Some polarisation reaches 1 per μm at 6.17 eV, and at 6.89 eV all of them do, a spread of 0.72 eV. The first polarisation lies along b and the last at 23° from a, 90° apart.", "Up to 13 eV, the mean ε₂, smoothed by 0.1 eV, has peaks of 2.1 at 7.7 eV, 3.1 at 8.5 eV and 1.8 at 11.0 eV."]}, "run_times": {"this_property": ["HSE06 single point with band energies (64 atoms, 15 k-points, bands at 6 k-points): 50 s on 16 vCPUs (AMD EPYC).", "r²SCAN+rVV10 single point with independent-particle optics (64 atoms, 30 k-points, 300 bands, k·p interpolation between the k-points): 59 s on 16 vCPUs (AMD EPYC).", "r²SCAN+rVV10 single point with independent-particle optics (64 atoms, 30 k-points, 1 k-point for the optics, 103 empty bands): 35 s on 16 vCPUs (AMD EPYC).", "Together these used 38 vCPU-minutes."]}}